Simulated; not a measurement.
{"formula": "RbMn2Cl5", "space_group": "Cmcm", "property": "effective masses", "method": {"name": "r²SCAN+U+rVV10 without spin–orbit coupling or phonons, as the bare bands' conductivity masses, averaged over each edge's carriers at 300 K", "program": "The DFT code and BoltzTraP2 26.3.1"}, "notes": ["A carrier's mass is the harmonic mean over directions.", "The distance to the next band is the least at one k-point, among the states within 0.1 eV of the edge.", "The masses are averaged over magnetic domains.", "Spin–orbit coupling splits a degenerate valence top, and can make the holes' density-of-states mass lighter.", "The moments are held in their order, which a real crystal may have lost at 300 K. Another order, even of nearly the same energy, can halve or double a heavy mass.", "Values are capped at 50 mₑ. A heavier mass is only rough, and the interpolation's noise can make it far too light.", "These masses can depend strongly on the U, and with the same U two codes differed by a quarter in one of our tests. Real carriers in such a crystal may hop as small polarons, which are left out.", "The remaining notes are on the crystal's structure and ground state.", "In our tests on five chlorides and bromides, the gap in r²SCAN with a U was up to 1.5 eV too narrow.", "r²SCAN+U+rVV10 can choose the wrong magnetic order, or give one to a crystal that really has none."], "caution": "Some of these results are doubtful; see the notes after them.", "structure": {"cell": {"a": 5.289, "b": 11.675, "c": 12.788}, "sites": [["Rb", "4c", 0, 0.0045, 0.25], ["Mn", "8f", 0, 0.3532, 0.0578], ["Cl", "4c", 0, 0.2887, 0.25], ["Cl", "8f", 0, 0.1614, 0.5349], ["Cl", "8f", 0, 0.4459, 0.6183]], "relaxed_in": "r²SCAN+U+rVV10 (U = 1.7 eV on Mn)", "starting_structure": "a calculated one from the Alexandria database"}, "values": {"electron_mass_mₑ": 7.7, "electron_masses_by_direction_mₑ": {"along b": 5.1, "along a": 5.4, "along c": "over 50"}, "electron_density_of_states_mass_mₑ": 9.2, "effective_density_of_conduction_states_at_300_K_per_cm3": 7e+20, "distance_to_the_next_conduction_band_of_its_spin_eV": 0.0, "hole_mass_mₑ": 20, "hole_masses_by_direction_mₑ": {"along b": 14, "along c": 16, "along a": "over 50"}, "hole_density_of_states_mass_mₑ": 15, "effective_density_of_valence_states_at_300_K_per_cm3": 1.5e+21, "distance_to_the_next_valence_band_of_its_spin_eV": 0.0}, "ground_state": {"method": "r²SCAN+U+rVV10", "program": "dft", "energy_above_hull_meV_per_atom": 37, "magnetic_order": "antiferromagnetic"}, "notes_on_the_results": {"notes": ["Electrons: 5.06 mₑ along b, 5.39 along a and 140 along c, with a harmonic mean of 7.68. Their density-of-states mass, with all bands and valleys, is 9.22 mₑ. At the edge's own wavevector, the next band of its spin lies 0.01 eV higher. Among the states within 0.1 eV of the edge, that vertical distance falls to zero.", "Holes: 14.2 mₑ along b, 16.2 along c and 63 along a, with a harmonic mean of 20.3. Their density-of-states mass, with all bands and valleys, is 15.1 mₑ. Two bands of one spin meet at the edge, to within 5 meV.", "The magnetic cell is twice as large as the crystal's primitive cell. That folds the bands, so the next band can be the same one, brought from another wavevector."], "on_the_method": {"known_error": "We have no test on magnets or on bands as narrow as its electrons' and holes', whose masses depend strongly on the functional and the U, and whose real carriers often hop as small polarons."}}, "run_times": {"this_property": ["r²SCAN+U+rVV10 single point with band energies, 7 runs (32 atoms, 72 k-points, spin-polarised): from 48 s (bands at 2 k-points) to 4.5 min (bands at 160 k-points) on 16 vCPUs, summing to 20 min.", "BoltzTraP2, band interpolation and Boltzmann transport (32 atoms, 34 bands, 173 irreducible k-points): 4 s on 4 vCPUs (AMD EPYC).", "Together these used 5.3 vCPU-hours."]}}